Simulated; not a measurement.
{"formula": "V2FeRh3", "space_group": "Cmmm", "property": "orbital make-up of the electronic states", "method": {"name": "r²SCAN, with Löwdin's projections of the states", "program": "our DFT code", "known_error": "In our tests on 61 crystals, our DFT code and VASP agreed within 0.05 eV on a centre and 1 point on a share nine times in ten, but another choice of orbitals often changes a share by 10 to 60% of itself, and typically moves a centre by 0.1 eV, or by 0.3 for an early metal's d and 0.7 for a metal's p."}, "notes": ["Our DFT code projects the states on free atoms' orbitals, made orthogonal by Löwdin's method, and our own script averages over energy, so counts and shares are approximate.", "A shell's centre is the mean energy of the middle 80% of its filled states, over all its element's atoms, and its marks are the means around their 10% and 90% points. Its count includes its share of the bonds, so a formally empty shell has one too.", "Energies are from the Fermi level, and states are counted down to −12 eV, or −17 for V 3d. A shell may have gaps between its marks, so its centre is a mean and needn't be a level. Weight in a distant band can pull a mark far out, and the centre too.", "Densities of states are of both spins, and are converged to about 5%, except beside narrow peaks and in dips. Those at the Fermi level are averaged over about 0.1 eV, so beside a steep edge they take in its tail.", "The rest of the states lies in shells that aren't named, such as most elements' outer s, or in no orbital, as between the atoms. Most metals' empty p shells aren't projected on, so their neighbours' counts and shares take in part of that weight.", "The remaining notes are on the crystal's structure and ground state.", "r²SCAN can give a metal moments that are too large, or that the real one lacks, and can choose the wrong order."], "structure": {"cell": {"a": 3.846, "b": 11.604, "c": 3.59}, "sites": [["V", "4i", 0, 0.3378, 0], ["Fe", "2a", 0, 0, 0], ["Rh", "2c", 0.5, 0, 0.5], ["Rh", "4j", 0, 0.1667, 0.5]], "relaxed_in": "r²SCAN", "starting_structure": "a calculated one from the Alexandria database"}, "values": {"filled_shells": {"V 3d": {"electrons_per_atom": 3.8, "centre_eV": -2.29, "lower_mark_eV": -4.8, "upper_mark_eV": -0.4}, "Fe 3d": {"electrons_per_atom": 6.5, "centre_eV": -3.22, "lower_mark_eV": -5.1, "upper_mark_eV": -0.9}, "Rh 4d": {"electrons_per_atom": 8.3, "centre_eV": -3.19, "lower_mark_eV": -5.1, "upper_mark_eV": -1.1}}, "states_at_the_fermi_level_per_eV_per_atom": 0.6, "mean_states_per_eV_per_atom_in_ranges_from_the_fermi_level": {"−1.5 to 0 eV": 0.99, "−0.3 to 0 eV": 0.64, "0 to 0.3 eV": 0.54, "0 to 1.5 eV": 1.21}, "shares_at_the_fermi_level_percent": {"V 3d": 43, "Rh 4d": 28, "Fe 3d": 16, "the rest": 13}, "states_at_the_fermi_level_per_eV_per_atom_of_its_element": {"V 3d": 0.76, "Fe 3d": 0.59, "Rh 4d": 0.33}}, "ground_state": {"method": "r²SCAN", "program": "our DFT code", "energy_above_hull_meV_per_atom": 0, "magnetic_order": "ferrimagnetic"}, "notes_on_the_results": {"notes": ["Within 1.5 eV of the Fermi level the density of states, per eV and atom and averaged over about 0.1 eV, is highest (1.76) at +1.45 eV. Within 1.5 eV of the Fermi level it is lowest (0.53) at +0.20 eV."]}, "run_times": {"this_property": ["Our DFT code, r²SCAN single point with density of states (6 atoms, 10×10×10 k-mesh, 18×18×18 k-mesh for the density of states, spin-polarised): 59 s on 16 vCPUs (AMD EPYC)."]}}